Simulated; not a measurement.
{"formula": "RbAg2IrCl6", "space_group": "R-3", "property": "effective masses", "method": {"name": "r²SCAN+rVV10 without spin–orbit coupling or phonons, as the bare bands' conductivity masses, averaged over each edge's carriers at 300 K", "program": "The DFT code and BoltzTraP2 26.3.1"}, "notes": ["A carrier's mass is the harmonic mean over directions.", "The distance to the next band is the least at one k-point, among the states within 0.1 eV of the edge.", "Spin–orbit coupling on its heavy atoms can change the masses markedly.", "Coordinates of k are in the reciprocal axes of the conventional cell.", "The remaining notes are on the crystal's structure and ground state.", "r²SCAN+rVV10 puts Cu's and Ag's filled d levels too high, so such a compound's gap is typically 1 to 2 eV too narrow, and can close."], "caution": "Some of these results are doubtful; see the notes after them.", "structure": {"cell": {"a": 6.661, "c": 21.609}, "sites": [["Rb", "3a", 0, 0, 0], ["Ag", "6c", 0, 0, 0.1753], ["Ir", "3b", 0, 0, 0.5], ["Cl", "18f", 0.0041, 0.2897, 0.563]], "relaxed_in": "r²SCAN+rVV10", "starting_structure": "a calculated one from the Alexandria database"}, "values": {"electron_mass_mₑ": 6.3, "electron_masses_by_direction_mₑ": {"in the ab plane": 6.5, "along c": 6.1}, "electron_density_of_states_mass_mₑ": 12, "effective_density_of_conduction_states_at_300_K_per_cm3": 1.1e+21, "conduction_bottom_at": "zone-boundary point k = (0, 0.5, 1)", "distance_to_the_next_conduction_band_eV": 0.02, "hole_mass_mₑ": 3.5, "hole_masses_by_direction_mₑ": {"in the ab plane": 2.4, "along c": 29}, "hole_density_of_states_mass_mₑ": 9.1, "effective_density_of_valence_states_at_300_K_per_cm3": 6.9e+20, "valence_top_at": "zone-boundary point k = (0, 0.5, 1)", "distance_to_the_next_valence_band_eV": 0.0}, "ground_state": {"method": "r²SCAN+rVV10", "program": "dft", "energy_above_hull_meV_per_atom": 37, "magnetic_order": "none"}, "notes_on_the_results": {"on_the_method": {"known_error": "We have no test on bands as narrow as its electrons' and holes', whose masses depend strongly on the functional, and whose real carriers often hop as small polarons."}}, "run_times": {"this_property": ["r²SCAN+rVV10 single point with band energies, 2 runs (10 atoms, 50 k-points): 7 s (bands at 36 k-points) and 8 s (bands at 33 k-points) on 4 vCPUs (AMD EPYC).", "r²SCAN+rVV10 single point with band energies, 4 runs (10 atoms, 50 k-points): from 7 s (bands at 267 k-points) to 20 s (bands at 320 k-points) on 16 vCPUs, summing to 50 s.", "BoltzTraP2, band interpolation and Boltzmann transport (10 atoms, 6 bands, 570 irreducible k-points): 18 s on 4 vCPUs (Intel Xeon).", "Together these used 16 vCPU-minutes."]}}